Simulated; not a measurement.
{"material": "amorphous Al₂SiO₅", "defect": "Cr in place of Al", "method": "These results are calculated by density functional theory, in the hybrid HSE06 unless a key names another functional. The film is modelled by 6 periodic cells, with no surface, which were chosen from 8 for a low energy, a wide gap and few dangling bonds. First the learned potential PET-MAD-S 1.6 quenched them from the melt at about 70 K/ps, with springs to keep hot anions from pairing. r²SCAN then aged each by keeping whichever of over 100 local disturbances lowered it, and r²SCAN+rVV10 relaxed it to zero stress. Plain r²SCAN then relaxed its atoms once more. Each site is a random Al atom of a cell. The film only relaxes about the defect, and isn't melted or annealed with it, so an impurity that was there during growth may be bonded otherwise. Our plane-wave PAW DFT code relaxed each charge at fixed volume and spin, first in r²SCAN (500 eV) from distorted starts and from the neighbouring charges' structures, and then in HSE06 (450 eV) from the best of those, at the k-point (¼, ¼, ¼), with Γ too for the band edges. Spin–orbit coupling and zero-point motion are left out. Charged cells have Kumagai and Oba's correction, and vertical levels that of Gake et al., both in our own code, with the film's dielectric constants from perturbation theory in r²SCAN, at Γ in one to three of its cells.", "known_error": "In our tests, mostly on vacancies, H and main-group guests in oxides and nitrides, a site's thermodynamic level in HSE06 moved by 0.05 eV in VASP at the same structures (root mean square), by 0.2 in a cell four times as large, and by 0.2 with 60% more starts, which moved a mean of six sites by 0.1. Most hardly moved, and a few by 1 eV or more. Those starts moved HSE06's vertical levels by 0.4 eV, and formation energies in both HSE06 and r²SCAN by 0.2, apart from two sites in Si₃N₄. Where we compared them, HSE06's gaps of such cells lay from about 1.5 eV under measured ones (SiO₂ and AlN) to about 1 over (Nb₂O₅), so whether a level near an edge is in a real film's gap isn't settled.", "check_against_measurements": "In HSE06, eleven vertical levels in amorphous oxides were 0.9 eV from measured absorption, photoemission and detrapping energies (root mean square), which misses our bar of 0.6, though an absorption also has the attraction that these leave out. The error in a change was 1.2 eV, against 2.1 for predicting none. HSE06's thermodynamic levels in two silicate glasses failed against redox potentials in melts: under 80% of pairs were in order, and changes were worse than predicting none. A melt compensates each charge and these cells don't, and the errors follow the defect's charge, by about 1 eV for each unit.", "warnings": ["Some of these results are doubtful; see the notes after them."], "definitions": "A level is the Fermi level at which two relaxed charges are equal in energy, whatever barrier lies between them. A vertical level keeps the atoms of its first charge, and has no attraction between electron and hole. Each method's edges are its own highest filled and lowest empty levels of the same cell with nothing added. They can be tail states, and they and the film's own traps can lie on the miscoordinated atoms that a fast quench leaves. U is the level at which a charge gains an electron less that at which it loses one. It is given only at sites where every carrier is on or beside the defect, and the spin on the Cr changes in both steps with no bond between anions made or broken, so its mean needn't be the difference of the mean levels. A carrier counts as spread if under about half of it lies in a sphere of 15 atoms' volume. So small a cell can't hold a shallow, hydrogen-like state. A state with no unpaired electron is spin-restricted. Each method has its own state of each charge, which is the lowest that it found, except that one with a spread carrier has to be 0.7 eV lower to count, and one with a carrier trapped elsewhere 0.5 eV. Charges that weren't tried can be lower, as the film itself can trap further carriers. A bond is any contact within 0.45 Å of the covalent radii's sum that no third atom bridges at over 80°. Formation energies have the Fermi level at the method's own valence edge, and exchange atoms with bcc Cr and fcc Al. They leave out what the glass itself gained, where undoing the defect shows a gain. If the Cr held all the change, its formal valence would be the charge plus 3. An atom's spin or share is that in its Voronoi cell.", "charges_tried": ["+2", "+1", "0", "−1"], "charges_left_out_as_too_large_for_the_cell": ["+3"], "site": "2 of 6", "place_angstrom": [2.56, 9.08, 6.22], "bonds_of_the_Al_that_was_there_in_r2scan": "O at 1.72, O at 1.80, O at 1.80, O at 1.82 Å", "the_host_cells_atoms_by_number_of_bonds_in_r2scan": {"Al": {"4": 16, "5": 11, "6": 1}, "O": {"2": 30, "3": 38, "4": 2}, "Si": {"4": 13, "5": 1}}, "structure_before_relaxing_made_from_the_r2scan_host": {"lattice_angstrom": [[11.079, -0.088, 0.298], [-0.092, 10.997, 0.283], [0.301, 0.283, 11.0]], "positions_angstrom": {"Al1": [8.32, 9.48, 2.45], "Al2": [10.05, 2.22, 4.57], "Al3": [3.9, 4.94, 5.6], "Al4": [10.62, 6.99, 7.63], "Al5": [1.14, 9.15, 8.44], "Al6": [11.02, 3.93, 8.86], "Al7": [6.73, 7.76, 1.26], "Al8": [3.5, 9.99, 9.4], "Al9": [7.45, 3.25, 11.13], "Al10": [9.58, 10.1, 8.43], "Al11": [9.04, 7.84, 9.87], "Al12": [9.25, 2.22, 7.67], "Al13": [9.83, 6.77, 1.88], "Al14": [8.51, 3.86, 2.86], "Al15": [9.54, 1.32, 1.43], "Al16": [9.08, 5.54, 4.96], "Al17": [2.67, 10.23, 3.21], "Al18": [0.98, 4.23, 3.86], "Al19": [1.66, 1.98, 1.41], "Al20": [7.14, 1.62, 5.82], "Al21": [6.53, 9.28, 9.59], "Al22": [8.64, 0.31, 10.36], "Al23": [6.57, 4.61, 5.22], "Al24": [4.54, 7.04, 9.1], "Al25": [0.09, 7.11, 4.33], "Al26": [6.05, 2.32, 2.96], "Al27": [8.04, 5.15, 8.1], "O28": [1.95, 9.27, 10.18], "O29": [0.46, 5.68, 8.0], "O30": [9.19, 2.15, 3.0], "O31": [6.58, 2.79, 4.61], "O32": [3.12, 4.11, 4.31], "O33": [7.68, 5.02, 3.88], "O34": [10.85, 0.31, 4.79], "O35": [7.87, 5.13, 6.3], "O36": [8.77, 2.04, 11.02], "O37": [8.8, 9.84, 4.04], "O38": [9.01, 0.75, 8.56], "O39": [4.33, 9.93, 3.52], "O40": [2.69, 5.3, 6.7], "O41": [7.09, 3.27, 1.89], "O42": [9.29, 3.86, 8.23], "O43": [2.78, 7.23, 0.8], "O44": [4.39, 2.6, 2.6], "O45": [6.68, 2.18, 7.42], "O46": [2.12, 1.47, 8.75], "O47": [9.19, 9.67, 6.52], "O48": [2.08, 0.93, 2.95], "O49": [10.76, 4.17, 10.54], "O50": [5.41, 6.93, 7.6], "O51": [6.47, 0.67, 2.85], "O52": [2.1, 10.29, 4.94], "O53": [2.97, 2.56, 10.99], "O54": [4.42, 0.45, 9.49], "O55": [5.19, 3.97, 6.36], "O56": [4.92, 6.14, 10.51], "O57": [1.19, 8.13, 6.9], "O58": [0.13, 1.49, 0.96], "O59": [1.9, 1.23, 6.1], "O60": [2.02, 9.55, 1.78], "O61": [4.74, 0.02, 0.97], "O62": [0.26, 10.78, 8.01], "O63": [2.81, 6.72, 8.91], "O64": [0.75, 2.51, 4.41], "O65": [9.88, 6.75, 10.98], "O66": [11.14, 8.75, 4.73], "O67": [10.19, 6.49, 6.04], "O68": [4.82, 8.81, 9.49], "O69": [8.16, 4.76, 10.61], "O70": [8.91, 10.67, 1.36], "O71": [9.78, 6.63, 3.64], "O72": [10.52, 8.4, 8.78], "O73": [4.28, 3.05, 8.61], "O74": [5.27, 7.12, 1.75], "O75": [6.09, 2.35, 10.58], "O76": [10.08, 4.07, 4.4], "O77": [3.99, 8.23, 5.79], "O78": [9.46, 4.86, 1.74], "O79": [6.57, 9.38, 2.09], "O80": [3.86, 5.07, 1.9], "O81": [1.8, 3.55, 2.3], "O82": [0.22, 7.73, 1.23], "O83": [6.73, 8.28, 5.76], "O84": [7.4, 9.39, 8.09], "O85": [1.94, 4.03, 8.9], "O86": [8.38, 7.82, 1.85], "O87": [5.28, 6.05, 5.12], "O88": [7.28, 7.98, 10.51], "O89": [6.83, 10.92, 5.97], "O90": [6.76, 10.86, 10.44], "O91": [8.91, 6.65, 8.48], "O92": [9.09, 9.67, 10.1], "O93": [6.51, 4.49, 8.61], "O94": [1.26, 5.91, 4.01], "O95": [2.74, 9.84, 7.84], "O96": [8.93, 1.95, 5.95], "O97": [11.11, 2.34, 7.89], "Si98": [5.34, 7.43, 6.08], "Si99": [1.15, 1.21, 7.51], "Si100": [1.43, 0.9, 4.54], "Si101": [9.64, 5.13, 11.1], "Si102": [5.55, 0.85, 10.54], "Si103": [7.43, 9.55, 6.48], "Si104": [10.03, 9.82, 5.03], "Si105": [1.62, 8.35, 0.8], "Si106": [2.1, 5.53, 8.14], "Si107": [5.66, 3.39, 7.85], "Si108": [2.92, 2.74, 9.41], "Si109": [3.39, 3.83, 2.73], "Si110": [5.46, 10.49, 2.56], "Si111": [4.12, 6.33, 0.95], "Cr112": [2.56, 9.08, 6.22]}}, "gap_in_hse06_ev": 5.74, "gap_in_r2scan_ev": 4.62, "levels": [{"charges": "+2/+1", "above_valence_edge_in_hse06_ev": 0.21, "below_conduction_edge_in_hse06_ev": 5.53, "above_valence_edge_in_r2scan_ev": -0.11}, {"charges": "+1/0", "above_valence_edge_in_hse06_ev": 2.1, "below_conduction_edge_in_hse06_ev": 3.65, "above_valence_edge_in_r2scan_ev": 1.69}, {"charges": "0/−1", "above_valence_edge_in_hse06_ev": 3.58, "below_conduction_edge_in_hse06_ev": 2.16, "above_valence_edge_in_r2scan_ev": 2.93}], "vertical_levels": [{"from_charge": "+2", "to_charge": "+1", "above_valence_edge_in_hse06_ev": 1.99, "below_conduction_edge_in_hse06_ev": 3.76}, {"from_charge": "+1", "to_charge": "0", "above_valence_edge_in_hse06_ev": 3.95, "below_conduction_edge_in_hse06_ev": 1.8}, {"from_charge": "0", "to_charge": "+1", "above_valence_edge_in_hse06_ev": 0.33, "below_conduction_edge_in_hse06_ev": 5.41}, {"from_charge": "0", "to_charge": "−1", "above_valence_edge_in_hse06_ev": 5.56, "below_conduction_edge_in_hse06_ev": 0.18}, {"from_charge": "−1", "to_charge": "0", "above_valence_edge_in_hse06_ev": 0.95, "below_conduction_edge_in_hse06_ev": 4.79}], "u_by_charge_in_hse06_ev": {"+1": 1.88, "0": 1.49}, "states_in_hse06": [{"charge": "+2", "unpaired_electrons": 1, "carriers": "on or beside the defect", "lowest_of_the_charges_tried_at_fermi_levels": "below 0.21 eV", "formation_energy_in_r2scan_ev": 2.02, "correction_included_in_hse06_ev": 1.04, "bonds_of_the_added_Cr": "O at 1.62, O at 1.66, O at 1.69, O at 1.77 Å", "atoms_with_most_spin": [{"atom": "Cr112", "spin": 1.02}], "other_minima": [{"uncorrected_energy_over_this_in_hse06_ev": -0.04, "unpaired_electrons": 3, "carriers": "some trapped elsewhere in the film"}], "unpaired_electrons_tried_in_either_method": [1, 3], "starts": {"HSE06": 2, "r²SCAN": 16}, "largest_force_ev_per_angstrom": 0.031, "relaxed_positions_of_atoms_that_moved_over_0.15_angstrom": {"Al2": [9.91, 2.43, 4.56], "Al4": [10.35, 6.81, 7.73], "Al14": [8.37, 3.95, 2.77], "Al18": [0.91, 4.38, 3.86], "O30": [9.11, 2.29, 2.99], "O43": [2.95, 7.43, 0.8], "O45": [6.58, 2.05, 7.38], "O48": [2.07, 0.9, 3.13], "O50": [5.55, 6.81, 7.74], "O52": [2.25, 9.91, 5.02], "O57": [1.55, 8.15, 6.89], "O58": [0.07, 1.47, 1.12], "O64": [0.63, 2.68, 4.48], "O72": [10.57, 8.33, 8.62], "O74": [5.38, 7.0, 1.84], "O76": [10.07, 4.22, 4.44], "O77": [4.24, 8.23, 6.01], "O80": [3.67, 5.17, 1.95], "O83": [6.88, 8.18, 5.84], "O93": [6.51, 4.31, 8.66], "Si98": [5.58, 7.27, 6.22], "Si100": [1.25, 1.18, 4.52], "Cr112": [2.83, 9.07, 6.28]}}, {"charge": "+1", "unpaired_electrons": 2, "carriers": "on or beside the defect", "lowest_of_the_charges_tried_at_fermi_levels": "above 0.21 eV and below 2.10 eV", "formation_energy_in_r2scan_ev": 1.91, "correction_included_in_hse06_ev": 0.32, "bonds_of_the_added_Cr": "O at 1.70, O at 1.73, O at 1.83, O at 1.83 Å", "atoms_with_most_spin": [{"atom": "Cr112", "spin": 1.89}], "unpaired_electrons_tried_in_either_method": [0, 2], "starts": {"HSE06": 1, "r²SCAN": 11}, "largest_force_ev_per_angstrom": 0.037, "relaxed_positions_of_atoms_that_moved_over_0.15_angstrom": {"Al4": [10.37, 6.81, 7.72], "O57": [1.46, 8.22, 6.81], "O72": [10.58, 8.32, 8.63], "O77": [4.16, 8.32, 5.84], "Cr112": [2.71, 9.18, 6.16]}}, {"charge": "0", "unpaired_electrons": 3, "carriers": "on or beside the defect", "lowest_of_the_charges_tried_at_fermi_levels": "above 2.10 eV and below 3.58 eV", "formation_energy_in_r2scan_ev": 3.6, "bonds_of_the_added_Cr": "O at 1.83, O at 1.86, O at 1.90, O at 1.98 Å", "atoms_with_most_spin": [{"atom": "Cr112", "spin": 2.78}], "unpaired_electrons_tried_in_either_method": [1, 3], "starts": {"HSE06": 1, "r²SCAN": 13}, "largest_force_ev_per_angstrom": 0.041, "relaxed_positions_of_atoms_that_moved_over_0.15_angstrom": {"Al17": [2.73, 10.34, 3.11], "O52": [2.16, 10.4, 4.8], "O57": [1.18, 7.98, 7.07], "O66": [11.22, 8.73, 4.92], "Cr112": [2.45, 8.99, 6.16]}}, {"charge": "−1", "unpaired_electrons": 4, "carriers": "on or beside the defect", "lowest_of_the_charges_tried_at_fermi_levels": "above 3.58 eV", "formation_energy_in_r2scan_ev": 6.53, "correction_included_in_hse06_ev": 0.12, "bonds_of_the_added_Cr": "O at 1.87, O at 1.98, O at 2.07, O at 2.24 Å", "atoms_with_most_spin": [{"atom": "Cr112", "spin": 3.75}], "other_minima": [{"uncorrected_energy_over_this_in_hse06_ev": 0.22, "unpaired_electrons": 4}], "unpaired_electrons_tried_in_either_method": [0, 2, 4], "starts": {"HSE06": 2, "r²SCAN": 15}, "largest_force_ev_per_angstrom": 0.037, "relaxed_positions_of_atoms_that_moved_over_0.15_angstrom": {"Al5": [1.11, 9.12, 7.59], "Al7": [6.85, 7.68, 1.32], "Al8": [3.47, 9.84, 9.34], "Al13": [9.96, 6.8, 1.98], "Al17": [2.56, 10.36, 3.17], "Al18": [0.77, 4.32, 3.75], "Al19": [1.57, 2.11, 1.38], "Al24": [4.73, 7.0, 8.97], "Al25": [0.2, 7.18, 4.69], "O28": [2.22, 9.16, 10.34], "O32": [3.61, 4.38, 4.12], "O34": [10.82, 0.44, 4.71], "O39": [4.22, 9.96, 3.7], "O40": [2.68, 5.07, 6.62], "O43": [3.06, 7.22, 1.01], "O45": [6.49, 1.94, 7.35], "O47": [9.29, 9.78, 6.49], "O48": [1.99, 1.05, 2.82], "O50": [5.99, 6.66, 7.78], "O52": [2.02, 10.53, 4.86], "O56": [5.12, 6.24, 10.43], "O57": [0.95, 7.81, 6.47], "O58": [0.02, 1.66, 0.95], "O59": [1.95, 1.43, 6.01], "O60": [1.99, 9.45, 1.9], "O61": [4.71, -0.21, 1.03], "O62": [0.29, 10.81, 7.68], "O63": [3.04, 6.58, 8.71], "O67": [10.04, 6.4, 6.11], "O68": [4.93, 8.77, 9.3], "O71": [9.92, 6.64, 3.73], "O72": [10.59, 8.44, 8.62], "O74": [5.54, 6.75, 1.82], "O75": [6.01, 2.21, 10.74], "O77": [4.69, 8.34, 6.35], "O79": [6.51, 9.24, 2.27], "O80": [3.94, 4.77, 1.48], "O82": [0.43, 7.5, 1.21], "O83": [7.23, 8.08, 5.84], "O84": [7.59, 9.4, 8.12], "O87": [5.46, 6.06, 5.25], "O92": [9.25, 9.72, 10.11], "O93": [6.66, 4.14, 8.71], "O94": [1.24, 5.87, 4.2], "Si98": [5.84, 7.29, 6.29], "Si100": [1.4, 1.06, 4.46], "Si102": [5.5, 0.71, 10.61], "Si103": [7.61, 9.51, 6.49], "Si105": [1.8, 8.24, 0.85], "Si107": [5.66, 3.23, 7.85], "Si110": [5.4, 10.39, 2.67], "Si111": [4.32, 6.22, 0.91], "Cr112": [3.54, 9.72, 5.82]}}], "notes_on_the_results": {"warnings": ["HSE06 often shares a hole between two O in silica, as at five of our six sites of Al there, where spin resonance finds it on one."]}}